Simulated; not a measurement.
{"formula": "Pd7Au", "space_group": "Fm-3m", "property": "magnetic moments under pressure", "method": {"name": "r²SCAN, from cells of slightly less and more volume with the shape and atoms relaxed, at 0 K", "program": "dft", "known_error": "In our tests of r²SCAN on three strongly magnetic metals, the net moment's fall with pressure was within 12% of the measured one in two of them, but three times too small in YFe₂, and in 29 crystals whose d ln m/d ln V was 1 or more, another meta-GGA found no magnetic order in half, and typically differed by a factor of two in the rest."}, "notes": ["The values leave out spin–orbit coupling."], "caution": "The crystal's structure or ground state is in some doubt; see the notes after the results.", "structure": {"cell": {"a": 7.879}, "sites": [["Pd", "4a", 0, 0, 0], ["Pd", "24d", 0, 0.25, 0.25], ["Au", "4b", 0.5, 0.5, 0.5]], "relaxed_in": "r²SCAN", "starting_structure": "a calculated one from the Alexandria database"}, "values": {"log_moment_slope_with_log_volume": 1.59, "hydrostatic_bulk_modulus_GPa": 178}, "ground_state": {"method": "r²SCAN", "program": "dft", "energy_above_hull_meV_per_atom": 5, "magnetic_order": "ferromagnetic"}, "notes_on_the_results": {"notes": ["With 2% less and more volume (steps of 0.02 in ln V), and the shape and atoms relaxed, in the same magnetic order, the pressure changes by +3.75 and −3.36 GPa, which is a bulk modulus of 178 GPa.", "The integral of the spin density's size, which is 0.31 μB per atom, changes by −3.61% when squeezed and by +2.76% when stretched, so d ln m/d ln V is 1.59. The net moment changes by −0.075 and +0.055 μB per formula unit.", "The remaining notes are on the crystal's structure and ground state.", "DFT often gives a metal weak moments that the real one lacks, so this one's may not be real."]}, "run_times": {"this_property": ["r²SCAN relaxation in a fixed cell, 3 runs (8 atoms, 9×9×9 k-mesh, spin-polarised, 1 step): 7 to 9 s each on 16 vCPUs (AMD EPYC), summing to 24 s."]}}